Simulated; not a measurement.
{"formula": "LiDyW2O8", "space_group": "P2/c", "property": "lattice thermal conductivity", "of": {"temperature_K": 600}, "method": {"name": "the phonons' Boltzmann equation by relaxation times, with three-phonon and isotope scattering, and wave-like tunnelling between branches, on forces from r²SCAN", "program": "Our DFT code and phono3py 4.13, with our own scripts for the force constants", "known_error": "In our tests near 300 K, some in PBEsol, crystals that were too anharmonic for this method or had imaginary modes came out at 0.3 to 4 times the measured value."}, "notes": ["The crystal is taken as perfectly ordered, and any mixing of its elements on one kind of site, as in a solid solution, would usually lower the conductivity, and greatly if their masses differ widely.", "Our tests of these vibrations against measurement had no crystal with a partly filled 4f shell in the core.", "The values leave out spin–orbit coupling.", "The remaining notes are on the crystal's structure and ground state.", "Dy is calculated as trivalent, with its 4f electrons held in the core, so their moment and levels are left out. Its PAW file is pslibrary's, regenerated with an added f projector that was set by agreement with VASP.", "The gap in r²SCAN is usually too narrow, but the 4f levels that are left out, above all Pr's and Tb's, can really lie inside a wide gap, and make the real one narrower still.", "The ground state's values with spin–orbit coupling are our DFT code's without it, plus the changes that VASP finds in r²SCAN, since our DFT code can't add it with our PAW files that hold 4f electrons in the core."], "caution": "Some of these results are doubtful; see the notes after them.", "values": {"conductivity_W_per_m_K": null}, "structure": {"cell": {"a": 4.983, "b": 5.837, "c": 10.857, "beta": 113.33}, "sites": [["Li", "2e", 0, 0.2567, 0.25], ["Dy", "2f", 0.5, 0.6968, 0.25], ["W", "4g", 0.2659, 0.1817, 0.0185], ["O", "4g", 0.1445, 0.1089, 0.5946], ["O", "4g", 0.2259, 0.3724, 0.1374], ["O", "4g", 0.2893, 0.3711, 0.894], ["O", "4g", 0.3561, 0.0832, 0.3854]], "relaxed_in": "r²SCAN", "starting_structure": "a calculated one from the Materials Project"}, "ground_state": {"method": "r²SCAN", "program": "our DFT code", "energy_above_hull_meV_per_atom": 0, "magnetic_order_without_4f_moments": "none"}, "notes_on_the_results": {"notes": ["The conductivity isn't settled, since the fitted force constants give imaginary phonons, among them one of 10i cm⁻¹ at Γ, with 47% of its kinetic energy on W, 34% on O (17% on O4 and 13% on O3) and 18% on Dy, which may be the fit's error or a real instability.", "With the imaginary modes simply left out, phono3py gives 1.4 W/(m K) at 600 K, as a mean over directions, with principal values from 0.96 to 1.7. That is by relaxation times and tunnelling, and without four-phonon scattering. It may be far off, and counts as no value. In our test in DFT, five real crystals with modes of up to 110i cm⁻¹ came out at 0.3 to 1.9 times their measured conductivities.", "The 4f levels that are held in the core, which scatter phonons in a real crystal, are left out. An element's sites are numbered in the order in which the structure lists them.", "Its harmonic spectrum, by frozen waves, leaves it unsettled whether any mode is imaginary. The lowest came out at 12i cm⁻¹ at Γ."]}, "run_times": {"this_property": ["Drawing of randomly displaced supercells: 2 s on 4 vCPUs (AMD EPYC).", "Our DFT code, r²SCAN single point, 74 runs: from 9 s (72 atoms, 2×2×2 k-mesh) to 29 s (120 atoms, 6 k-points) on 16 vCPUs (AMD EPYC), summing to 19 min.", "Our DFT code, r²SCAN DFPT permittivity and Born charges with their ground state (24 atoms, 36 k-points): 83 s on 16 vCPUs (AMD EPYC).", "phono3py, harmonic phonons, after a fit of force constants to given forces (24 atoms, 315 q-points): 3.1 min on 16 vCPUs (AMD EPYC).", "phono3py, phonon Boltzmann transport by relaxation times with three-phonon scattering, after a fit of force constants to given forces (24 atoms, 315 q-points): 6.8 min on 16 vCPUs (AMD EPYC).", "Together these used 8.2 vCPU-hours."]}}